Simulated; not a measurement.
{"material": "AlN with Li on 12.5% of the cation sites and V on 12.5% of the cation sites, stress-free", "wanted": "its permittivity, stiffness and piezoelectric constants", "series": ["AlN with 6 Li on cation sites and 6 X on cation sites, in a cell of 48 formula units, stress-free: the element X changes", "AlN with n Li on cation sites and n V on cation sites, in a cell of 48 formula units, stress-free: the number n changes"], "method": "Plane-wave PAW DFT in our DFT code, at 0 K, in a neutral periodic cell of 48 formula units, Al36Li6V6N48, with a smooth cutoff centred at 570 eV (510 in HSE06). Structures were searched with the learned potential PET-MAD, and relaxed on the forces of r²SCAN+rVV10. The cations are in one fixed quasi-random arrangement. The cell's a and c are relaxed, and it keeps its hexagonal shape. Values in r²SCAN, PBEsol, LDA and HSE06 are each relaxed again in that functional, on its own lattice. Gaps are between the last filled and the first empty level on four k-points that include Γ, after a search for lower electronic states. Optical permittivities and Born charges are by perturbation theory, on k-points that our DFT code refines. The ions' harmonic response, the stiffness and the Berry phases are by finite differences on the k-point (¼, ¼, ¼), and in HSE06 on those four points.", "definitions": "Permittivities are relative and at fixed strain, stiffnesses are at fixed field, and piezoelectric constants are the proper ones. All are those of one domain, with no part from moving walls, hopping defects or a change of phase. Axis 3 is c, from a cation to the anion that it bonds along c, and the tensors are averaged about it. d33f = e33/C33 and e31f = e31 − e33·C13/C33 are a clamped film's, kt² = e33²/(e33² + ε₀·ε33·C33), and the sound speed is the longitudinal one at open circuit. The effective polar frequency is that at which one vibration with all the Born charges' strength would give the ions' part of the permittivity. The shifts are means along axis 3, for a field or a strain along it, and linearity is tested only there. Coordinations are Hoppe's effective ones.", "known_errors": ["Mean errors of r²SCAN+rVV10 against measurements at room temperature, with marks that were set beforehand: undoped wurtzites' stiffness, 5% on 15 values (mark 10%); undoped wurtzites' piezoelectric constants, 17% on 6 values (mark 20%); undoped wurtzites' static permittivity, 8% on 5 values (mark 15%); AlScN's stiffness, 5% on 14 values (mark 10%) and 8% on 6 changes with doping (mark 50%); AlScN's piezoelectric constants e, 10% on 11 values (mark 20%) and 22% on 2 changes with doping (mark 50%); AlScN's piezoelectric constants d, 13% on 7 values (mark 30%); d33 in wurtzite alloys other than AlScN, 57% on 4 values (mark 30%), which misses; their gain in d33, 37% on 6 changes with doping (mark 50%); AlN alloys' coupling, 36% on 7 values (mark 30%) and 65% on 2 changes with doping (mark 50%), which misses; AlN alloys' sound speed, 6% on 5 values (mark 7%) and 20% on 3 changes with doping (mark 50%); AlN alloys' static permittivity, 19% on 8 values (mark 20%); wurtzites' optical permittivity, 12% on 11 values (mark 10%) and 37% on 5 changes with doping (mark 50%), which misses.", "For AlN and its alloys alone, the sizes were off by these amounts: static permittivity −35 to +15% (9 values); constants e −13 to +24% (14 values); constants d −22 to +28% (9 values); coupling −4 to +94% (7 values); stiffness −16 to +14% (19 values); optical permittivity −6 to −3% (3 values).", "Most alloys' measured values are films' or resonators', and laboratories differ by up to about half, so that error may not all be the method's. Strained films, GaN's piezoelectric constants and hosts other than AlN, GaN and ZnO weren't checked against measurements.", "Against denser k-meshes, in three alloys, the semilocal permittivities, stiffnesses and e33 moved by 0.2% at most, and the shears' e by under 2%.", "In 8 polar cells VASP, along our DFT code's patterns of shifts, differed on average by 12.6% in the ions' part of ε33, 1.2% in e33 and 0.3% in C33.", "In 12 nitride alloys, the standard deviation between two or three quasi-random arrangements was 0 to 8% in e33, 1 to 12% in d33f and 0 to 5% in ε33."], "phases": {"wurtzite": {"gap_eV": {"r²SCAN+rVV10": 0.03}, "lattice_constants_A": {"r²SCAN+rVV10": [3.141, 4.947]}, "no_value": {"r²SCAN+rVV10": "Its gap is under 0.3 eV, so no response was calculated.", "r²SCAN": "It had 1 of its 24 columns turn over. It ended with a mean buckling of 0.54 Å, 0 columns flat, and its atoms 0.11 Å rms sideways from their sites.", "PBEsol": "It had 1 of its 24 columns turn over. It ended with a mean buckling of 0.52 Å, 0 columns flat, and its atoms 0.11 Å rms sideways from their sites.", "LDA": "It had 1 of its 24 columns turn over. It ended with a mean buckling of 0.51 Å, 0 columns flat, and its atoms 0.11 Å rms sideways from their sites.", "HSE06": "It had 1 of its 24 columns turn over. It ended with a mean buckling of 0.53 Å, 1 column flat, and its atoms 0.12 Å rms sideways from their sites."}, "what_explains_them_in_r²SCAN+rVV10": {"c_over_a": 1.575, "mean_u": 0.3911, "least_and_most_buckling_of_a_column_A": [-0.14, 0.68], "volume_per_cation_site_A3": 21.13, "density_g_per_cm3": 3.26, "by_element": {"Al": {"coordination": 3.9, "bond_A": 1.881, "bader_charge_e": 2.5}, "V": {"coordination": 3.8, "bond_A": 1.836, "bader_charge_e": 1.95}, "Li": {"coordination": 3.7, "bond_A": 2.021, "bader_charge_e": 0.88}, "N": {"coordination": 3.8, "bond_A": 1.885, "bader_charge_e": -2.23}}, "largest_shear_stress_that_the_held_shape_leaves_GPa": 1.6}}}, "r²SCAN+rVV10_structure_of_the_wurtzite_phase": {"cell_A": [[9.422, 0.0, 0.0], [0.0, 10.879, 0.0], [0.0, 0.0, 9.893]], "fractional_positions": {"Al": "0.9858 0.0009 0.0057; 0.1641 0.2518 0.9998; 0.0042 0.1649 0.2566; 0.1641 0.4100 0.2546; 0.0069 0.9967 0.5073; 0.1721 0.2430 0.5115; 0.0059 0.1653 0.7529; 0.1657 0.4106 0.7483; 0.9983 0.4976 0.9970; 0.9937 0.6653 0.2598; 0.1666 0.9256 0.2585; 0.9994 0.5014 0.5093; 0.1642 0.7540 0.5092; 0.0019 0.6666 0.7480; 0.1757 0.9060 0.7643; 0.3320 0.1669 0.2501; 0.4969 0.4122 0.2499; 0.4969 0.2434 0.5137; 0.3284 0.4949 0.0037; 0.4916 0.7595 0.9816; 0.4985 0.9304 0.2604; 0.4985 0.7543 0.4985; 0.5251 0.9076 0.7248; 0.8325 0.2510 0.9955; 0.6623 0.1628 0.2507; 0.6715 0.0017 0.4969; 0.8341 0.2418 0.5071; 0.6642 0.1658 0.7499; 0.8335 0.4135 0.7510; 0.6649 0.5030 0.9902; 0.8269 0.7567 0.9952; 0.8292 0.9243 0.2541; 0.6637 0.4972 0.5099; 0.8375 0.7551 0.5062; 0.6713 0.6647 0.7471; 0.8422 0.9184 0.7550", "V": "0.1592 0.7470 0.0030; 0.5003 0.2560 0.9922; 0.3337 0.6700 0.2297; 0.3297 0.4981 0.4940; 0.8326 0.4165 0.2508; 0.6677 0.6694 0.2485", "Li": "0.3328 0.0086 0.0015; 0.3337 0.0053 0.4671; 0.3446 0.1608 0.7598; 0.5047 0.4113 0.7441; 0.3394 0.6698 0.7407; 0.6515 0.0021 0.9937", "N": "0.9967 0.0021 0.1953; 0.1615 0.2514 0.1914; 0.0012 0.1654 0.4457; 0.1610 0.4186 0.4432; 0.0144 0.9987 0.7003; 0.1600 0.2516 0.6961; 0.9989 0.1666 0.9471; 0.1638 0.4196 0.9426; 0.9970 0.4986 0.1948; 0.1574 0.7477 0.1950; 0.9974 0.6632 0.4461; 0.1568 0.9086 0.4423; 0.0004 0.4990 0.6973; 0.1599 0.7493 0.6955; 0.9949 0.6641 0.9482; 0.1431 0.8970 0.9589; 0.3308 0.0012 0.2074; 0.5030 0.2519 0.1891; 0.3339 0.1859 0.4351; 0.5005 0.4215 0.4405; 0.3589 0.9665 0.7898; 0.5104 0.2439 0.6927; 0.3413 0.1898 0.9633; 0.4970 0.4225 0.9594; 0.3288 0.4955 0.1984; 0.5009 0.7554 0.1923; 0.3321 0.6671 0.4279; 0.5128 0.9128 0.4472; 0.3196 0.4959 0.6619; 0.5187 0.7437 0.6791; 0.3266 0.6651 0.9780; 0.4693 0.9136 0.9070; 0.6655 0.0010 0.2023; 0.8344 0.2574 0.1954; 0.6691 0.1703 0.4397; 0.8335 0.4150 0.4355; 0.6839 0.0018 0.6874; 0.8379 0.2482 0.6964; 0.6645 0.1802 0.9430; 0.8328 0.4189 0.9461; 0.6668 0.4988 0.1926; 0.8309 0.7485 0.1927; 0.6704 0.6628 0.4295; 0.8387 0.9162 0.4443; 0.6841 0.5049 0.6907; 0.8374 0.7506 0.6951; 0.6617 0.6703 0.9450; 0.8353 0.9140 0.9416"}}, "run_times": ["one phase's search with PET-MAD, and its r²SCAN+rVV10 relaxations in our DFT code, 2 runs (96 atoms): 338 to 339 s each on 8 vCPUs (Intel Xeon).", "r²SCAN+rVV10 relaxations and responses to fields and strains, for 1 phase, in our DFT code (96 atoms): 28 s on one H100.", "the phases relaxed again in r²SCAN, in our DFT code, with steps from PET-MAD (96 atoms): 188 s on 8 vCPUs (Intel Xeon).", "the phases relaxed again in PBEsol, in our DFT code, with steps from PET-MAD (96 atoms): 196 s on 8 vCPUs (Intel Xeon).", "the phases relaxed again in LDA, in our DFT code, with steps from PET-MAD (96 atoms): 202 s on 8 vCPUs (Intel Xeon).", "HSE06 relaxations and responses to fields and strains, for 1 phase, in our DFT code (96 atoms): 31 s on one H100."]}